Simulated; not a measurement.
{"formula": "Pt8Zn2Si", "space_group": "C2/m", "property": "orbital make-up of the electronic states", "method": {"name": "r²SCAN, with Löwdin's projections of the states", "program": "our DFT code", "known_error": "In our tests on 61 crystals, our DFT code and VASP agreed within 0.05 eV on a centre and 1 point on a share nine times in ten, but another choice of orbitals often changes a share by 10 to 60% of itself, and typically moves a centre by 0.1 eV, or by 0.3 for an early metal's d and 0.7 for a metal's p."}, "notes": ["Our DFT code projects the states on free atoms' orbitals, made orthogonal by Löwdin's method, and our own script averages over energy, so counts and shares are approximate.", "A shell's centre is the mean energy of the middle 80% of its filled states, over all its element's atoms, and its marks are the means around their 10% and 90% points. Its count includes its share of the bonds, so a formally empty shell has one too.", "In our tests against measurement (in arXiv:1505.05245 and arXiv:2007.11150), r²SCAN put the d states of Zn and Cd 1.6 to 3.2 eV too high.", "Energies are from the Fermi level, and states are counted down to −12 eV, or −17 for Zn 3d and Si 3p. A shell may have gaps between its marks, so its centre is a mean and needn't be a level. Weight in a distant band can pull a mark far out, and the centre too.", "Densities of states are of both spins, and are converged to about 5%, except beside narrow peaks and in dips. Those at the Fermi level are averaged over about 0.1 eV, so beside a steep edge they take in its tail.", "The rest of the states lies in shells that aren't named, such as most elements' outer s, or in no orbital, as between the atoms. Most metals' empty p shells aren't projected on, so their neighbours' counts and shares take in part of that weight.", "These states are calculated without spin–orbit coupling, which would split Pt 5d."], "values": {"filled_shells": {"Pt 5d": {"electrons_per_atom": 9.1, "centre_eV": -3.21, "lower_mark_eV": -5.9, "upper_mark_eV": -1.0}, "Zn 3d": {"electrons_per_atom": 10.0, "centre_eV": -7.08, "lower_mark_eV": -7.4, "upper_mark_eV": -5.6}, "Si 3p": {"electrons_per_atom": 2.7, "centre_eV": -5.43, "lower_mark_eV": -7.5, "upper_mark_eV": -1.5}}, "states_at_the_fermi_level_per_eV_per_atom": 0.53, "mean_states_per_eV_per_atom_in_ranges_from_the_fermi_level": {"−1.5 to 0 eV": 0.99, "−0.3 to 0 eV": 0.52, "0 to 0.3 eV": 0.49, "0 to 1.5 eV": 0.33}, "shares_at_the_fermi_level_percent": {"Pt 5d": 74, "Si 3p": 4, "Zn 3d": 1, "the rest": 21}, "states_at_the_fermi_level_per_eV_per_atom_of_its_element": {"Pt 5d": 0.54, "Zn 3d": 0.015, "Si 3p": 0.22}}, "structure": {"cell": {"a": 16.253, "b": 3.995, "c": 5.425, "beta": 108.18}, "sites": [["Pt", "4i", 0.109, 0, 0.4219], ["Pt", "4i", 0.1404, 0, 0.9588], ["Pt", "4i", 0.2844, 0, 0.6988], ["Pt", "4i", 0.4832, 0, 0.2463], ["Zn", "4i", 0.3143, 0, 0.2543], ["Si", "2a", 0, 0, 0]], "relaxed_in": "r²SCAN", "starting_structure": "a calculated one from the Alexandria database"}, "ground_state": {"method": "r²SCAN", "program": "our DFT code", "energy_above_hull_meV_per_atom": 83, "magnetic_order": "none"}, "notes_on_the_results": {"notes": ["Within 1.5 eV of the Fermi level the density of states, per eV and atom and averaged over about 0.1 eV, is highest (1.49) at −1.20 eV. Within 1.5 eV of the Fermi level it is lowest (0.24) at the upper end of that range."]}, "run_times": {"this_property": ["Our DFT code, r²SCAN single point with density of states (11 atoms, 567 k-points, 3,757-point k-mesh for the density of states): 2.3 min on 16 vCPUs (Intel Xeon)."]}}